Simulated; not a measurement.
{"formula": "Si3P4", "space_group": "P-43m", "property": "electronic permittivity and Born charges", "method": {"name": "HSE06 perturbation theory, with the ions held, on the structure from r²SCAN", "program": "dft", "known_error": "In our tests of HSE06 on 19 crystals without moments, the electronic permittivity was typically 2% from the measured one, and at worst 35% too low."}, "notes": ["The indices and the reflectance, at normal incidence, hold well below the gap and above the vibrations, and the polarisability is by Clausius and Mossotti's relation.", "Tensors have x along a and y in the plane of a and b, and a Born tensor is that of the atom at its site's listed position, with a row for each direction of the field.", "The structure's stability wasn't tested in HSE06."], "caution": "Some of these results are doubtful; see the notes after them.", "values": {"electronic_permittivity": 10.7, "refractive_index": 3.28, "principal_refractive_indices": [3.276, 3.276, 3.276], "birefringence": 0.0, "reflectance_below_the_gap": 0.283, "electronic_polarisability_Å3_per_formula_unit": 24.0, "electronic_permittivity_tensor": [[10.7, 0, 0], [0, 10.7, 0], [0, 0, 10.7]], "born_charges_e": [{"site": "Si", "mean": 1.99, "tensor": [[2.63, 0, 0], [0, 1.67, 0], [0, 0, 1.67]]}, {"site": "P", "mean": -1.49, "tensor": [[-1.49, 0.32, 0.32], [0.32, -1.49, 0.32], [0.32, 0.32, -1.49]]}]}, "structure": {"cell": {"a": 5.083}, "sites": [["Si", "3c", 0, 0.5, 0.5], ["P", "4e", 0.2274, 0.2274, 0.2274]], "relaxed_in": "r²SCAN", "starting_structure": "a calculated one from the Alexandria database"}, "ground_state": {"method": "r²SCAN", "program": "dft", "energy_above_hull_meV_per_atom": 31, "magnetic_order": "none"}, "notes_on_the_results": {"notes": ["Where the gap without exact exchange is narrow or closed, as it is here, HSE06's electronic permittivity can be far off.", "The remaining notes are on the crystal's structure and ground state.", "At its size, the gap in r²SCAN is typically 20 to 40% too narrow, by our tests, and can be under half the real one."]}, "run_times": {"this_property": ["HSE06 single point (7 atoms, 54 k-points): 6 s on 16 vCPUs (AMD EPYC).", "HSE06 DFPT permittivity and Born charges with their ground state (7 atoms, 54 k-points, 288-point k-mesh for the field's response in a reduced basis, 768-point k-mesh for the sum of the electric susceptibility, 3×3×3 k-mesh for the exact exchange in that response): 5.5 min on 16 vCPUs (AMD EPYC).", "Together these used 90 vCPU-minutes."]}}